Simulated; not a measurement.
{"formula": "ScVN2", "space_group": "P6_3/mmc", "property": "refractive index and optical absorption", "method": {"name": "r²SCAN by independent particles, moved to HSE06's gap, without excitons, local fields, phonons or spin–orbit coupling", "program": "dft"}, "caution": "Some of these results are doubtful; see the notes after them.", "structure": {"cell": {"a": 2.96, "c": 10.203}, "sites": [["Sc", "2a", 0, 0, 0], ["V", "2c", "1/3", "2/3", 0.25], ["N", "4f", "1/3", "2/3", 0.6305]], "relaxed_in": "r²SCAN", "starting_structure": "a guess, made by putting other elements into another crystal's structure, and relaxing or resizing it with learned potentials"}, "values": {"refractive_index_at_589_nm": null, "onset_of_direct_absorption_at_1_per_μm_eV": null}, "ground_state": {"method": "r²SCAN", "program": "dft", "energy_above_hull_meV_per_atom": 70, "magnetic_order": "none"}, "notes_on_the_results": {"notes": ["The unshifted direct gap is under 0.15 eV. The dipoles grow as one over that gap, and a shift doesn't shrink them, so the absorption near the edge can be far too high. So none of the figures in these notes is given as a value.", "Optical spectrum by independent particles, in the DFT code with r²SCAN, without excitons, local fields, phonons or spin–orbit coupling. Every transition is moved up by 0.53 eV, which makes the least direct gap 0.58 eV, as in HSE06. The band gap in HSE06 is 0.55 eV, and without phonons nothing is absorbed between the two.", "The transition across r²SCAN's least direct gap, at Γ, is allowed: its Kane energy 2|p|²/m is 2.57 eV, as a mean over polarisations (3.9 across c and 0.00 along c). That is summed over the 2 transitions within about 0.03 eV of the lowest.", "Averaged over polarisations, absorption reaches 1 per μm (10⁴ cm⁻¹) at 0.58 eV, which is 0.03 eV above the band gap of 0.55 eV, and 10 per μm at 1.46 eV. At 589 nm (2.10 eV) it is 38 per μm.", "Some polarisation reaches 1 per μm at 0.58 eV, and at 1.39 eV all of them do, a spread of 0.81 eV. By axis, it is first reached at 0.58 eV across c and 1.39 eV along c.", "Up to 8 eV, the mean ε₂, smoothed by 0.1 eV, has peaks of 7.6 at 0.8 eV, 26 at 2.9 eV, 9.2 at 4.3 eV and 12 at 5.9 eV.", "With the ions held, the mean permittivity is 21.87 in the static limit, for a long-wave index of 4.68 and a birefringence of 1.426. At 589 nm the mean refractive index is 4.61 (4.72 across c and 4.68 along c), with a birefringence of 0.047. That photon's energy lies above the direct gap, so the index there is the real part of a complex one, and can change fast with the wavelength. The mean index rises by 0.3814 from 656 to 486 nm, for an Abbe number of 9.5, which doesn't count, since the crystal absorbs at or near those wavelengths.", "Sunlight (AM1.5G) offers 64.6 mA/cm² above the band gap of 0.55 eV, of which a film 500 nm thick on a mirror, with no reflection at its front, absorbs 62.9. With only the radiative loss of a perfect absorber with that gap, the film's efficiency would be 16.8%.", "The shift exceeds the gap that it corrects, so the strength of the absorption near the edge is uncertain.", "The remaining notes are on the crystal's structure and ground state.", "In r²SCAN, a gap as narrow as this crystal's is often half the real one, or less."], "on_the_method": {"known_error": "Our tests don't cover a spectrum that fails its checks."}}, "run_times": {"this_property": ["HSE06 single point with band energies, 2 runs (8 atoms, 243 k-points, bands at 3 k-points): 14 to 25 s each on 16 vCPUs (AMD EPYC).", "HSE06 single point (8 atoms, 243 k-points): 10 s on 16 vCPUs (AMD EPYC).", "r²SCAN single point with independent-particle optics (8 atoms, 1,125 k-points, 74 bands, k·p interpolation between the k-points): 32 s on 4 vCPUs (AMD EPYC).", "r²SCAN single point with independent-particle optics (8 atoms, 1,125 k-points, 1 k-point for the optics, 30 empty bands): 12 s on 4 vCPUs (AMD EPYC).", "Together these used 16 vCPU-minutes."]}}